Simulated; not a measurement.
{"material": "amorphous ZrO₂", "defect": "interstitial K", "method": "These results are calculated by density functional theory, in the hybrid HSE06 unless a key names another functional. The film is modelled by 6 periodic cells, with no surface, which were chosen from 12 for a low energy and a wide gap. First the learned potential PET-MAD-S 1.6 quenched them from the melt at about 70 K/ps, with springs to keep hot anions from pairing. r²SCAN then aged each by keeping whichever of over 100 local disturbances lowered it, and r²SCAN+rVV10 relaxed it to zero stress. Plain r²SCAN then relaxed its atoms once more. Each site is a random hollow of a cell. The film only relaxes about the defect, and isn't melted or annealed with it, so an impurity that was there during growth may be bonded otherwise. The search can move the defect by a bond or more, and to another place at each charge. Our plane-wave PAW DFT code relaxed each charge at fixed volume and spin, first in r²SCAN (500 eV) from distorted starts and from the neighbouring charges' structures, and then in HSE06 (450 eV) from the best of those, at Γ. Spin–orbit coupling and zero-point motion are left out. Charged cells have Kumagai and Oba's correction, and vertical levels that of Gake et al., both in our own code, with the film's dielectric constants from perturbation theory in r²SCAN, at Γ in one to three of its cells.", "known_error": "In our tests, mostly on vacancies, H and main-group guests in oxides and nitrides, a site's thermodynamic level in HSE06 moved by 0.05 eV in VASP at the same structures (root mean square), by 0.2 in a cell four times as large, and by 0.2 with 60% more starts, which moved a mean of six sites by 0.1. Most hardly moved, and a few by 1 eV or more. Those starts moved HSE06's vertical levels by 0.4 eV, and formation energies in both HSE06 and r²SCAN by 0.2, apart from two sites in Si₃N₄. Where we compared them, HSE06's gaps of such cells lay from about 1.5 eV under measured ones (SiO₂ and AlN) to about 1 over (Nb₂O₅), so whether a level near an edge is in a real film's gap isn't settled.", "check_against_measurements": "In HSE06, eleven vertical levels in amorphous oxides were 0.9 eV from measured absorption, photoemission and detrapping energies (root mean square), which misses our bar of 0.6, though an absorption also has the attraction that these leave out. The error in a change was 1.2 eV, against 2.1 for predicting none. HSE06's thermodynamic levels in two silicate glasses failed against redox potentials in melts: under 80% of pairs were in order, and changes were worse than predicting none. A melt compensates each charge and these cells don't, and the errors follow the defect's charge, by about 1 eV for each unit.", "definitions": "A level is the Fermi level at which two relaxed charges are equal in energy, whatever barrier lies between them. A vertical level keeps the atoms of its first charge, and has no attraction between electron and hole. Each method's edges are its own highest filled and lowest empty levels of the same cell with nothing added. They can be tail states, and they and the film's own traps can lie on the miscoordinated atoms that a fast quench leaves. U is the level at which a charge gains an electron less that at which it loses one. It is given only at sites where every carrier is on or beside the defect, and the spin on the K changes in both steps with no bond between anions made or broken, so its mean needn't be the difference of the mean levels. A carrier counts as spread if under about half of it lies in a sphere of 15 atoms' volume. So small a cell can't hold a shallow, hydrogen-like state. A state with no unpaired electron is spin-restricted. Each method has its own state of each charge, which is the lowest that it found, except that one with a spread carrier has to be 0.7 eV lower to count, and one with a carrier trapped elsewhere 0.5 eV. Charges that weren't tried can be lower, as the film itself can trap further carriers. A bond is any contact within 0.45 Å of the covalent radii's sum that no third atom bridges at over 80°. Formation energies have the Fermi level at the method's own valence edge, and exchange atoms with bcc K. They leave out what the glass itself gained, where undoing the defect shows a gain. If the K held all the change, its formal valence would be the charge. An atom's spin or share is that in its Voronoi cell.", "charges_tried": ["+1", "0"], "site": "3 of 6", "place_angstrom": [10.84, 8.59, 6.36], "the_host_cells_atoms_by_number_of_bonds_in_r2scan": {"O": {"2": 2, "3": 44, "4": 26}, "Zr": {"5": 1, "6": 14, "7": 17, "8": 4}}, "structure_before_relaxing_made_from_the_r2scan_host": {"lattice_angstrom": [[10.934, -0.122, 0.162], [-0.114, 11.28, 0.072], [0.161, 0.07, 10.862]], "positions_angstrom": {"O1": [3.13, 9.31, 3.2], "O2": [2.6, 5.38, 9.8], "O3": [5.47, 4.79, 5.38], "O4": [10.8, 6.61, 10.31], "O5": [4.55, 7.03, 3.26], "O6": [2.62, 10.76, 8.12], "O7": [4.6, 0.75, 9.43], "O8": [3.43, 4.46, 2.07], "O9": [6.38, 7.21, 7.99], "O10": [10.29, 1.44, 11.53], "O11": [7.09, 6.42, 3.68], "O12": [6.81, 1.28, 4.74], "O13": [9.45, -0.11, 6.65], "O14": [0.7, 9.49, 3.93], "O15": [7.52, 9.7, 7.96], "O16": [8.4, 7.69, 9.93], "O17": [2.09, 2.19, 8.44], "O18": [2.09, 0.56, 2.9], "O19": [9.95, 2.79, 7.47], "O20": [8.09, 10.7, 4.19], "O21": [4.83, 9.09, 8.9], "O22": [7.8, 10.85, 10.19], "O23": [1.36, 7.56, 6.01], "O24": [4.35, 2.72, 0.36], "O25": [3.5, 4.63, 7.32], "O26": [9.49, 7.07, 3.08], "O27": [10.01, 9.75, 10.71], "O28": [7.24, 2.45, 10.12], "O29": [2.85, 8.97, 0.73], "O30": [9.56, 6.37, 6.43], "O31": [8.59, 5.69, 1.14], "O32": [11.3, 3.45, 9.98], "O33": [6.01, 9.33, 2.89], "O34": [0.92, 5.54, 1.14], "O35": [10.4, 11.09, 2.65], "O36": [4.42, 11.37, 4.52], "O37": [10.81, 5.21, 4.39], "O38": [1.76, 3.09, 3.58], "O39": [4.76, 0.81, 1.92], "O40": [8.69, 3.93, 5.16], "O41": [4.44, 7.04, 6.27], "O42": [0.84, 10.7, 6.16], "O43": [-0.87, 3.77, 2.12], "O44": [10.79, 1.36, 4.8], "O45": [3.03, 5.32, 4.55], "O46": [4.48, 3.01, 3.83], "O47": [6.97, 3.86, 3.37], "O48": [7.43, 1.69, 7.17], "O49": [7.08, 4.29, 7.31], "O50": [3.61, 6.7, 0.73], "O51": [1.58, 7.08, 3.39], "O52": [0.49, 8.33, 1.2], "O53": [8.52, -2.15, 1.88], "O54": [2.6, 1.38, 5.91], "O55": [9.32, 8.7, 5.12], "O56": [7.27, 0.68, 1.59], "O57": [3.28, 9.25, 5.98], "O58": [-0.09, 0.63, 8.6], "O59": [2.0, -0.06, 10.96], "O60": [5.85, 5.12, 1.22], "O61": [8.75, 4.98, 9.45], "O62": [4.89, 2.57, 6.55], "O63": [2.16, 8.43, 9.18], "O64": [5.61, 5.13, 9.49], "O65": [1.75, 2.48, 11.95], "O66": [5.15, 10.12, 0.27], "O67": [11.18, 5.35, 8.0], "O68": [6.61, 9.12, 5.47], "O69": [5.36, 10.92, 7.0], "O70": [6.27, 7.72, 11.27], "O71": [10.48, 8.63, 8.12], "O72": [1.26, 3.57, 6.27], "Zr73": [6.75, 3.14, 5.47], "Zr74": [9.7, 6.71, 8.46], "Zr75": [10.09, 10.6, 4.74], "Zr76": [8.11, 3.04, 8.47], "Zr77": [9.52, 7.8, 0.93], "Zr78": [0.22, 1.96, 2.57], "Zr79": [1.01, 1.56, 10.16], "Zr80": [1.61, 5.07, 3.0], "Zr81": [6.15, 0.06, 3.25], "Zr82": [8.96, -0.27, 1.03], "Zr83": [0.53, 1.47, 6.7], "Zr84": [10.26, 4.59, 0.39], "Zr85": [1.49, 9.95, 1.99], "Zr86": [1.77, 4.26, 8.33], "Zr87": [3.31, 3.48, 5.48], "Zr88": [4.24, 4.82, 10.97], "Zr89": [5.41, 5.53, 7.36], "Zr90": [6.99, 5.89, -0.26], "Zr91": [7.69, 8.39, 3.82], "Zr92": [8.64, 5.02, 3.35], "Zr93": [4.13, 0.97, 7.46], "Zr94": [3.44, 10.21, 9.93], "Zr95": [5.26, 5.06, 3.3], "Zr96": [5.36, 8.72, 6.94], "Zr97": [4.59, 8.38, 1.72], "Zr98": [3.38, 2.28, 2.22], "Zr99": [1.96, 7.23, 10.82], "Zr100": [10.34, 4.45, 6.24], "Zr101": [7.32, 11.15, 6.26], "Zr102": [2.62, 10.86, 4.73], "Zr103": [10.79, 7.36, 4.73], "Zr104": [9.37, 10.25, 8.75], "Zr105": [3.12, 7.51, 4.69], "Zr106": [1.57, 9.12, 7.35], "Zr107": [6.62, 9.15, 9.83], "Zr108": [5.93, 1.19, 10.98], "K109": [10.84, 8.59, 6.36]}}, "gap_in_hse06_ev": 5.15, "gap_in_r2scan_ev": 3.99, "levels": [{"charges": "+1/0", "above_valence_edge_in_hse06_ev": 4.4, "below_conduction_edge_in_hse06_ev": 0.75, "above_valence_edge_in_r2scan_ev": 3.58, "notes_on_hse06": ["Here a carrier lies mainly on the film's atoms beyond the defect's first neighbours at charge 0, in a trap that the film has anyway or that the defect made."]}], "states_in_hse06": [{"charge": "+1", "unpaired_electrons": 0, "lowest_of_the_charges_tried_at_fermi_levels": "below 4.40 eV", "formation_energy_in_r2scan_ev": -2.08, "correction_included_in_hse06_ev": 0.26, "bonds_of_the_added_K": "O at 2.37, O at 2.41, O at 2.43, O at 2.49, O at 2.59, O at 2.77, O at 2.84 Å", "unpaired_electrons_tried_in_either_method": [0], "starts": {"HSE06": 2, "r²SCAN": 9}, "largest_force_ev_per_angstrom": 0.017, "relaxed_positions_of_atoms_that_moved_over_0.15_angstrom": {"O4": [10.82, 6.51, 10.54], "O5": [4.7, 7.05, 3.31], "O9": [6.19, 7.3, 7.97], "O11": [7.5, 6.63, 4.1], "O14": [0.78, 9.67, 3.79], "O23": [1.26, 7.68, 5.73], "O26": [9.69, 6.99, 2.7], "O28": [7.23, 2.35, 9.96], "O30": [9.09, 5.53, 7.25], "O31": [8.5, 5.28, 1.33], "O34": [1.07, 5.45, 1.12], "O35": [10.26, 11.21, 2.71], "O37": [10.77, 5.47, 4.52], "O41": [4.29, 7.03, 6.31], "O43": [-0.55, 3.85, 2.37], "O47": [6.93, 4.04, 3.48], "O49": [6.87, 4.23, 7.36], "O51": [1.79, 7.02, 3.16], "O55": [9.44, 8.66, 4.85], "O61": [8.87, 4.85, 9.74], "O64": [5.72, 5.19, 9.58], "O67": [11.49, 5.55, 7.89], "Zr74": [9.91, 6.52, 8.73], "Zr77": [9.6, 7.97, 0.86], "Zr84": [10.3, 4.49, 0.56], "Zr85": [1.62, 10.03, 1.88], "Zr90": [7.07, 5.8, -0.06], "Zr91": [7.6, 8.61, 3.77], "Zr95": [5.11, 4.99, 3.32], "Zr96": [5.16, 8.8, 6.9], "Zr103": [11.0, 7.56, 4.15], "K109": [8.17, 7.62, 6.6]}}, {"charge": "0", "unpaired_electrons": 1, "carriers": "some trapped elsewhere in the film", "lowest_of_the_charges_tried_at_fermi_levels": "above 4.40 eV", "formation_energy_in_r2scan_ev": 1.5, "bonds_of_the_added_K": "O at 2.38, O at 2.44, O at 2.44, O at 2.48, O at 2.63, O at 2.78, O at 2.89 Å", "atoms_with_most_spin": [{"atom": "Zr77", "spin": 0.32, "from_the_added_atom_angstrom": 5.3, "bonds": "O at 2.00, O at 2.09, O at 2.12, O at 2.14, O at 2.19, O at 2.21 Å"}, {"atom": "Zr90", "spin": 0.31, "from_the_added_atom_angstrom": 4.9, "bonds": "O at 2.00, O at 2.08, O at 2.14, O at 2.15, O at 2.19, O at 2.54 Å"}], "unpaired_electrons_tried_in_either_method": [1], "starts": {"HSE06": 2, "r²SCAN": 16}, "largest_force_ev_per_angstrom": 0.015, "relaxed_positions_of_atoms_that_moved_over_0.15_angstrom": {"O1": [3.17, 9.37, 3.07], "O2": [2.75, 5.45, 9.76], "O4": [10.88, 6.6, 10.49], "O5": [4.73, 7.1, 3.35], "O6": [2.64, 10.65, 8.01], "O9": [6.24, 7.31, 7.85], "O11": [7.58, 6.62, 3.95], "O14": [0.83, 9.68, 3.79], "O16": [8.5, 7.79, 9.79], "O23": [1.24, 7.72, 5.61], "O25": [3.55, 4.47, 7.4], "O26": [9.76, 6.61, 2.41], "O27": [10.13, 9.9, 10.71], "O28": [7.26, 2.34, 9.95], "O30": [9.1, 5.56, 7.22], "O31": [8.38, 4.67, 1.39], "O32": [11.39, 3.56, 10.07], "O33": [5.97, 9.52, 2.81], "O34": [1.14, 5.47, 1.09], "O35": [10.29, 11.19, 2.71], "O37": [10.8, 5.52, 4.49], "O41": [4.18, 7.02, 6.41], "O43": [-0.41, 3.85, 2.4], "O47": [6.89, 4.01, 3.58], "O48": [7.58, 1.78, 7.13], "O49": [6.88, 4.23, 7.41], "O51": [1.88, 6.97, 3.11], "O52": [0.49, 8.42, 1.45], "O55": [9.47, 8.59, 4.63], "O60": [5.8, 5.17, 1.41], "O61": [8.92, 4.95, 9.76], "O64": [5.78, 5.3, 9.62], "O67": [11.51, 5.58, 7.87], "O70": [6.44, 7.76, 11.39], "Zr74": [9.9, 6.56, 8.7], "Zr76": [8.18, 3.19, 8.47], "Zr77": [9.53, 7.97, 0.77], "Zr80": [1.53, 4.93, 2.98], "Zr81": [6.11, 0.23, 3.25], "Zr84": [10.28, 4.62, 0.59], "Zr85": [1.59, 10.08, 1.86], "Zr90": [7.19, 5.79, 0.12], "Zr91": [7.51, 8.6, 3.75], "Zr95": [5.11, 5.02, 3.37], "Zr96": [5.15, 8.79, 6.89], "Zr103": [11.01, 7.56, 3.79], "Zr106": [1.5, 9.0, 7.21], "K109": [8.26, 7.69, 6.55]}}]}